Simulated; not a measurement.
{"formula": "YB3O6", "space_group": "Ibam", "property": "Bader charges", "method": {"name": "r²SCAN, with Bader's analysis of the density", "program": "our DFT code", "known_error": "In our tests on over 100 crystals, our DFT code's and VASP's mean charges of an element differed by 0.01 e in the median, and by about 0.3 e at most, in perchlorates, where our DFT code's match a calculation with all the electrons."}, "notes": ["Sites are numbered by element in the order of the structure's list, and are given only where an element's atoms differ by 0.05 e or more.", "A Bader charge is not an oxidation state: in a salt it's usually smaller, and in an alloy it also counts how the atoms share the space.", "Our own script averages the atoms' charges, and gives any maximum of the density on a bond between two like atoms of a non-metal or metalloid to those atoms.", "The remaining notes are on the crystal's structure and ground state.", "The gap in r²SCAN is typically 20 to 30% too narrow, by our tests."], "structure": {"cell": {"a": 6.062, "b": 8.327, "c": 7.759}, "sites": [["Y", "4a", 0, 0, 0.25], ["B", "4b", 0.5, 0, 0.25], ["B", "8j", 0.1199, 0.3142, 0], ["O", "8j", 0.0664, 0.1588, 0], ["O", "16k", 0.1529, 0.3997, 0.1519]], "relaxed_in": "r²SCAN", "starting_structure": "a calculated one from the Materials Project"}, "values": {"mean_charges_e": {"Y": 2.36, "B": 2.44, "O": -1.61}, "charges_of_unlike_sites_e": {"O1": -1.57, "O2": -1.64}, "mean_basin_volumes_Å3": {"Y": 12.4, "B": 1.3, "O": 13.6}}, "ground_state": {"method": "r²SCAN", "program": "our DFT code", "energy_above_hull_meV_per_atom": 0, "magnetic_order": "none"}, "notes_on_the_results": {"notes": ["The remaining notes are on the crystal's structure and ground state.", "The crystal's relaxation began in space group C2/c with 20 atoms in the primitive cell, and ended within 0.03 Å of the higher symmetry of space group Ibam."]}, "run_times": {"this_property": ["Our DFT code, r²SCAN single point with Bader charges (20 atoms, 6×6×6 k-mesh): 18 s on 16 vCPUs (AMD EPYC)."]}}